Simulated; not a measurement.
{"formula": "WP4O12", "space_group": "C2/c", "property": "magnetic ground state among collinear orders", "method": {"name": "r²SCAN+U (U = 3 eV on W)", "program": "dft", "known_error": "On oxides and halides with a U in our tests, it told rightly whether a magnet has a net moment or is an antiferromagnet in 158 of 184, missed measured ordered moments by 0.3 μB on average, and gave an order to 10 of 11 that really have none. Its competing phases and elements may have used one too. Put on one zero, their energies agreed within 0.13 meV per atom in nine of ten, but about one magnetic run in fifty ended in another state."}, "notes": ["The moments are spins alone, and a site's is that within a sphere whose radius is about 0.4 of its atom's shortest bond. That holds only a third to three quarters of a 4d or 5d ion's spin.", "The values with spin–orbit coupling rest on a further run, with no atom moved and the spins started along c. All the others leave it out.", "The gap in r²SCAN+U may be too narrow, but a U on Mo or W can also open a gap in a crystal that is really a metal.", "The magnetic orders were compared without spin–orbit coupling, which is strong on W, and can change which is lowest."], "caution": "Some of these results are doubtful; see the notes after them.", "structure": {"cell": {"a": 14.895, "b": 7.362, "c": 9.437, "beta": 116.02}, "sites": [["W", "4e", 0, 0.1697, 0.25], ["P", "8f", 0.1253, 0.1505, 0.6582], ["P", "8f", 0.1651, 0.4573, 0.2103], ["O", "8f", 0.0483, 0.1739, 0.4927], ["O", "8f", 0.0976, 0.0274, 0.7608], ["O", "8f", 0.1007, 0.3539, 0.2705], ["O", "8f", 0.1523, 0.3354, 0.7497], ["O", "8f", 0.1563, 0.4263, 0.0526], ["O", "8f", 0.2234, 0.0793, 0.6525]], "relaxed_in": "r²SCAN+U (U = 3 eV on W)", "starting_structure": "a calculated one from the Alexandria database"}, "values": {"magnetic_order": "antiferromagnetic", "kind_of_order_is_decided_in_this_method": true, "net_moment_μB_per_formula_unit": 0.0, "site_moments_μB": {"W": [0.92, -0.92]}, "with_spin_orbit": {"sizes_of_spin_moments_μB": {"W": 0.9}}, "without_it_on_the_same_k_points": {"sizes_of_spin_moments_μB": {"W": 0.92}}, "list_of_orders": [{"order": "spins opposed in all of the W–W pairs at 5.34 Å, none at 6.78 Å and half at 6.95 Å", "energy_meV_per_magnetic_atom": -1.9}, {"order": "spins opposed in all of the W–W pairs at 5.34 Å, all at 6.78 Å and none at 6.95 Å", "energy_meV_per_magnetic_atom": -1.9}, {"order": "the ground state's order (spins opposed in all of the W–W pairs at 5.34 Å, all at 6.78 Å and all at 6.95 Å)", "energy_meV_per_magnetic_atom": -1.9}, {"order": "spins opposed in half of the W–W pairs at 5.34 Å, half at 6.78 Å and none at 6.95 Å", "energy_meV_per_magnetic_atom": -1.0}, {"order": "parallel spins", "energy_meV_per_magnetic_atom": 0}]}, "ground_state": {"method": "r²SCAN+U", "program": "dft", "energy_above_hull_meV_per_atom": 10}, "notes_on_the_results": {"notes": ["By their coarse meshes of k-points, the list's energies can be several meV off.", "Spins are opposed in all of the W–W pairs at 5.34 Å and in all at 6.78 Å. The spins form alternating (001) layers, 4.2 Å apart.", "This is the lowest state found from ten collinear starts. The list's distances and energies, per W, are from rougher runs with fewer k-points, on the structure relaxed from parallel spins. With the full k-points, and relaxed only where that promised a gain, this state lies 1.9 meV per W below parallel spins. Relaxing this order promised next to no gain, so its structure is the one to which the parallel start relaxed. The order that is lowest in the list has no final run to set against this one, so the pattern of the opposed spins is in doubt. The list leaves out further states, from −0.9 up.", "The electrons with a U may settle in several states, and this is the lowest that a search found in this cell."]}}